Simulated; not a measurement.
{"film": "amorphous Sn–Zn oxide (Sn:Zn = 1:2)", "atoms_in_a_cell": {"Sn": 22, "Zn": 44, "O": 88}, "method": "Plane-wave PAW calculations in our DFT code, on periodic amorphous cells of 52 to 72 metal atoms, which a learned potential quenched and r²SCAN relaxed. The other methods are single points there, and the nuclei are at rest. DD-PBE0 has 1/ε∞ of exact exchange, and HISS is a double range-separated hybrid. DD-RSH-CAM has Thomas and Fermi's range here, counting any filled outer d shells, which isn't fitted to ε(q) as the published method's is. In the gaps that share is 0.269 and that range 1.29 Å⁻¹, while for ε∞ DD-PBE0's share is 1.11 over r²SCAN's ε∞ of the cell. The structures are from the one k-point (¼, ¼, ¼), and the levels and masses from a 2×2×2 mesh that includes Γ. Permittivities are by perturbation theory, with the field on a shifted 2×2×2 mesh in r²SCAN, and at that one k-point in DD-PBE0, which lowered a hybrid's ε∞ by 1% in a cell of InGaZnO₄. The middle of the smooth cutoff is at 540 eV, or 510 in the hybrids and 570 in TASK, and the ageing's trials were at 330.", "film's_making": "The film is modelled by 6 cubic and periodic cells of 154 atoms, with no surface and no hydrogen of their own. They're fully oxidised (Sn at +4, Zn at +2), so no cation dopes them, and they have no carriers. A learned potential cooled each from a melt, at 30 K/ps from 1,900 to 700 K, at no pressure. Its cations began mixed at random, and cells so small can't show whether they would separate. 1 more of this film's cells was dropped for beginning to crystallise. r²SCAN relaxed the cells to zero pressure, though a cube keeps a shear stress, mostly of 1 to 2 GPa, and aged them: it put a vacancy (neutral, and +2) or a proton at each O, or a hydride beside each metal atom, relaxed, undid that and relaxed again, and kept forms that were over 0.04 eV lower with no O–O or metal–metal bond. A wider search can still find lower ones. A sputtered or ALD film isn't made so, and its structure may differ.", "definitions": "The gap is from the highest filled level to the lowest empty one. The former is a localised tail state, so it isn't a Tauc gap. An edge's zero is the electrostatic potential within 0.5 Å of the O nuclei, less the free atom's, as a mean. It depends on the PAW datasets, so only changes between films in one method mean anything. Those aren't band offsets, since the zero moves with O's neighbours, as a core level does. The mass is the mean of three at the conduction band's minimum, with no carriers. The ions' part is harmonic and at fixed strain, and one soft mode can raise it greatly, so a film's is its cells' median. A metal atom is bonded to each O within 2.6 Å for Sn and 2.5 Å for Zn. The number of atoms that a state is spread over is the inverse of the sum of their shares' squares. Bragg strength is the mean of the three largest |⟨exp(ik·r)⟩|², and crystal-like atoms are counted by Steinhardt's q₆, each for the more ordered of the cations and the anions. A cell that passed 0.35 or 25% was dropped.", "known_errors": "The following tests are of the same methods in amorphous In–Ga–Zn oxides, and not in this film. In one cell of InGaZnO₄, Γ alone gave gaps within 0.05 eV (1.1%) of this mesh's in r²SCAN, TASK, HSE06, PBE0, DD-RSH-CAM and G₀W₀, and finer meshes raised r²SCAN's ε∞ by 0.4%. G₀W₀'s gap there, at Γ, was 21% wider from HSE06 than from r²SCAN. Before any ageing, eight cells of InGaZnO₄ that were three times as large had mean gaps at Γ 11 ± 4% narrower in r²SCAN and 7 ± 2% in HSE06 than eight of 168 atoms (with standard errors). So the gap isn't converged in size, probably since a larger cell holds a deeper tail state. In r²SCAN those cells were 1.3 ± 0.8% denser, and their mean bonds 0.1 to 0.2% longer. For ten cells drawn at random across the films, r²SCAN in VASP (at 600 eV, with its own PAW datasets) gave gaps at Γ 1.2 to 2.7% narrower than our DFT code's, and pressures of 0.8 to 1.1 GPa, which our DFT code's stiffnesses turn into 0.8 to 1.2% more volume. With harder datasets, at 750 eV and Γ alone, one of them had −0.6 GPa.", "lab_check": "Measured amorphous oxides with Sn, Si or Mg were compared with the nearest of our films, or with a mean of two. Films with W, Al, Hf or any other added cation weren't checked, nor were any masses, edges or permittivities. Four densities, of In–Si and In–Sn oxides, were 7.2% off in r²SCAN (root mean square), and their changes by 60% of the measured ones, which misses our bars of 5 and 50%. In–Si's three were 5 to 9% too high and In–Sn's 4% too low, but they were measured in different ways. With no bar set, ours were 16 and 21% denser than an ALD Sn–Zn oxide and SnO₂ from solution. The peaks of nine In–O, Sn–O and Zn–O bond lengths were 0.8% off (root mean square), within our bar of 2%. Against six measured gaps of oxides with Sn or Mg, HSE06's were 17 to 45% too narrow (31% on average), which misses our bar of 15%, r²SCAN's 63% and TASK's 36%, while DD-RSH-CAM's were on average 18% too wide. HISS's and DD-PBE0's were 12 and 15% off, either way (root mean squares). No method gave the changes from film to film better than guessing none, though the papers' ways of reading a gap differ by about as much as their films do. A measured gap is an extrapolated onset, which leaves out the tail states that set these.", "cell": 4, "structure_in_r²SCAN": {"cube's_side_Å": 12.3162, "positions_Å": ["Sn 12.095 8.184 3.919", "Sn 1.960 1.183 2.266", "Sn 1.758 0.415 10.886", "Sn 5.717 7.260 10.554", "Sn 3.565 9.457 11.803", "Sn 9.514 9.505 1.557", "Sn 6.487 11.264 8.896", "Sn 8.346 12.191 3.565", "Sn 7.813 1.885 9.370", "Sn 6.398 9.192 3.487", "Sn 0.412 0.829 7.499", "Sn 7.873 9.827 6.486", "Sn 0.854 10.651 1.425", "Sn 4.703 11.868 1.993", "Sn 4.269 6.741 1.868", "Sn 2.969 5.692 8.382", "Sn 11.073 4.647 4.241", "Sn 10.994 6.089 0.899", "Sn 6.767 4.144 2.370", "Sn 4.849 10.960 5.877", "Sn 6.531 4.753 7.958", "Sn 10.139 3.685 7.797", "Zn 10.879 10.664 5.424", "Zn 5.787 4.076 11.317", "Zn 8.167 3.258 5.341", "Zn 3.763 2.979 9.325", "Zn 3.641 3.710 3.426", "Zn 1.432 11.300 4.835", "Zn 6.747 9.798 12.275", "Zn 3.041 1.457 5.256", "Zn 10.908 8.431 7.626", "Zn 11.110 10.546 11.414", "Zn 9.981 3.088 2.072", "Zn 10.014 11.296 8.730", "Zn 4.824 4.041 5.839", "Zn 10.569 6.080 10.209", "Zn 8.405 6.987 8.041", "Zn 6.734 6.033 4.452", "Zn 2.905 9.023 3.966", "Zn 0.249 2.904 12.258", "Zn 8.872 8.966 10.201", "Zn 6.721 1.682 0.744", "Zn 0.704 10.023 9.293", "Zn 0.777 7.457 10.031", "Zn 5.751 1.474 3.980", "Zn 5.302 7.507 6.902", "Zn 10.735 0.476 0.935", "Zn 9.209 3.282 11.780", "Zn 0.591 3.934 9.448", "Zn 4.808 0.133 11.063", "Zn 9.543 0.625 6.510", "Zn 2.912 5.448 11.386", "Zn 1.513 3.668 6.582", "Zn 1.124 7.484 0.555", "Zn 8.433 12.007 11.364", "Zn 6.398 1.298 6.711", "Zn 9.339 7.676 4.611", "Zn 10.927 1.408 10.168", "Zn 3.734 2.675 0.469", "Zn 3.562 9.111 8.811", "Zn 8.149 6.647 12.252", "Zn 1.438 7.798 6.681", "Zn 3.274 0.039 8.317", "Zn 11.732 0.995 4.038", "Zn 1.384 4.896 2.113", "Zn 2.117 5.802 4.771", "O 5.887 9.133 5.927", "O 7.462 9.502 1.819", "O 9.817 7.575 9.208", "O 10.929 0.643 8.286", "O 3.836 3.733 11.158", "O 9.611 2.840 9.766", "O 1.857 1.620 0.219", "O 9.670 5.266 11.787", "O 0.616 11.372 11.813", "O 7.561 9.594 8.546", "O 8.377 12.197 9.278", "O 0.041 7.112 2.162", "O 3.936 1.094 3.109", "O 1.784 5.718 6.709", "O 5.499 3.394 3.792", "O 4.612 7.712 0.099", "O 0.024 11.909 5.989", "O 9.511 10.960 6.844", "O 8.156 3.032 1.435", "O 10.734 2.379 0.423", "O 11.062 9.980 9.555", "O 3.076 3.428 5.343", "O 4.896 9.105 10.215", "O 3.470 1.171 9.906", "O 7.351 8.226 11.224", "O 4.838 0.950 0.476", "O 4.535 4.398 7.990", "O 7.838 10.441 4.468", "O 10.088 0.057 4.650", "O 5.595 3.452 0.886", "O 0.456 8.265 8.251", "O 11.922 7.119 11.584", "O 11.420 9.793 0.912", "O 6.067 0.978 8.689", "O 11.315 4.859 8.899", "O 6.670 3.550 9.601", "O 9.394 11.659 1.942", "O 0.956 9.912 3.374", "O 6.091 6.031 2.332", "O 6.453 6.790 8.558", "O 6.616 5.752 11.545", "O 10.930 2.677 3.659", "O 2.144 8.947 10.239", "O 10.363 0.060 11.380", "O 3.001 10.341 5.435", "O 2.090 9.104 0.837", "O 2.321 1.101 7.038", "O 3.242 11.314 11.133", "O 9.487 7.508 1.027", "O 7.623 1.333 4.811", "O 2.582 6.092 0.856", "O 4.803 0.668 5.678", "O 1.566 5.709 9.927", "O 7.932 4.597 3.945", "O 4.081 6.270 10.010", "O 0.181 4.686 0.600", "O 6.712 11.516 6.786", "O 1.280 11.889 8.998", "O 0.040 0.226 2.083", "O 3.412 5.655 3.352", "O 2.620 11.620 1.840", "O 6.507 3.250 6.529", "O 5.205 10.823 3.764", "O 2.463 3.156 2.052", "O 0.729 4.678 3.992", "O 9.957 4.083 5.827", "O 10.269 5.003 2.419", "O 8.523 5.034 7.921", "O 6.669 0.413 2.402", "O 12.133 2.761 7.118", "O 5.792 5.809 6.097", "O 2.195 3.701 8.441", "O 9.007 8.159 6.559", "O 4.990 10.300 0.792", "O 1.430 0.949 4.195", "O 3.444 7.631 7.561", "O 6.432 11.372 10.914", "O 10.954 6.622 4.700", "O 4.524 8.309 3.136", "O 8.983 10.116 11.877", "O 1.642 7.716 4.728", "O 7.808 1.653 11.425", "O 10.267 9.084 3.451", "O 8.746 2.132 7.400", "O 0.439 2.100 10.367", "O 11.742 9.010 5.799", "O 4.445 10.839 8.013", "O 7.497 7.719 4.173"], "greatest_shear_stress_from_being_held_cubic_GPa": 2.0}, "network_in_r²SCAN": {"percent_of_atoms_by_their_number_of_bonds": {"Sn": {"5": 23, "6": 77}, "Zn": {"4": 66, "5": 34}, "O": {"3": 41, "4": 57, "5": 2}}, "bonds'_quartiles_Å": {"Sn–O": [2.028, 2.072, 2.122], "Zn–O": [1.95, 1.995, 2.064]}, "percent_of_linked_polyhedra_that_share": {"a corner": 80, "an edge": 20, "a face": 0}, "radius_of_a_cell's_widest_void_to_the_nuclei_Å": 2.4, "Bragg_strength": 0.18, "percent_of_crystal-like_atoms": 4, "mean_Bader_charges_e": {"Sn": 2.53, "Zn": 1.32, "O": -1.29}}, "edge_states_in_HSE06": {"highest_filled": {"atoms_that_it_is_spread_over": 11, "percent_on": {"Sn": 1, "Zn": 15, "O": 84}}, "lowest_empty": {"atoms_that_it_is_spread_over": 139, "percent_on": {"Sn": 22, "Zn": 29, "O": 50}}}, "warnings_on_these_values": ["permittivities: soft_polar_mode", "DD-PBE0's ε∞: coarse_field_mesh"], "values": {"gap, in eV": {"r²SCAN": 1.11, "TASK": 1.96, "HSE06": 2.22, "HISS": 3.15, "DD-PBE0": 3.1, "DD-RSH-CAM": 3.93}, "valence edge against a reference at the O atoms, in eV": {"r²SCAN": -10.0, "TASK": -10.48, "HSE06": -10.83, "HISS": -11.85, "DD-PBE0": -11.38, "DD-RSH-CAM": -12.22}, "conduction edge against a reference at the O atoms, in eV": {"r²SCAN": -8.89, "TASK": -8.52, "HSE06": -8.62, "HISS": -8.7, "DD-PBE0": -8.29, "DD-RSH-CAM": -8.29}, "electron's effective mass, in m₀": {"r²SCAN": 0.216, "TASK": 0.27, "HSE06": 0.244}, "optical permittivity ε∞": {"r²SCAN": 4.34, "DD-PBE0": 3.84}, "ions' part of the static permittivity": {"r²SCAN": 9.5}, "density, in g/cm³": {"r²SCAN": 6.13}, "mean Sn–O bond, in Å": {"r²SCAN": 2.082}, "mean Zn–O bond, in Å": {"r²SCAN": 2.027}, "mean number of bonds of Sn": {"r²SCAN": 5.77}, "mean number of bonds of Zn": {"r²SCAN": 4.34}, "mean number of bonds of O": {"r²SCAN": 3.61}}, "ageing_in_r²SCAN": {"trials": 2024, "distinct_lower_forms_found,_summed_over_their_rounds": 44, "lower_forms_taken": 7, "each_cell's_fall_in_energy_eV": [2.41], "like_trials_afterwards_at_random_sites": 24, "falls_of_over_0.04_eV_in_those": []}, "note_on_the_runs": "A run of the ageing, or of its test, holds up to about 50 relaxations, of which only the longest gives the steps and atoms below. A figure in a warning there is one run's.", "run_times": ["anneals by molecular dynamics, and relaxations with a learned potential, and not DFT, 3 runs (154 atoms): 71 to 653 s each on one shared H100.", "r²SCAN relaxation of the atoms and the volume, in our DFT code, 7 runs (154 atoms): 26 to 171 s each on 16 vCPUs (AMD EPYC, Intel Xeon).", "rough r²SCAN relaxations that age the cell, in our DFT code, 677 runs (153 to 155 atoms): 100 to 2,701 s each on 8 vCPUs (AMD EPYC, Intel Xeon).", "r²SCAN relaxations of the ageing's lower forms, in our DFT code, 6 runs (154 atoms): 83 to 335 s each on 16 vCPUs (AMD EPYC, Intel Xeon).", "permittivities by perturbation theory, in r²SCAN and then DD-PBE0, in our DFT code (154 atoms): 70 s on one H100.", "single points in r²SCAN, TASK, HSE06, HISS, DD-PBE0, DD-RSH-CAM, with the search for lower states, in our DFT code (154 atoms): 152 s on one H100.", "effective masses by perturbation theory, in r²SCAN, TASK and HSE06, in our DFT code (154 atoms): 27 s on one H100.", "r²SCAN relaxations that test the cell's ageing, in our DFT code (153 atoms): 2,058 s on 16 vCPUs (AMD EPYC)."]}